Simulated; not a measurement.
{"compound": "Ti2(C7H12N3)4(NtBu)2", "formula": "C36H66N14Ti2", "g_per_mol": 790.8, "ligands_with_charges_guessed_from_their_bond_lengths": {"C7H12N3": "C1CN=C2[N-]CCCN2C1, bound 2 by 2 N, 2 by 1 C and 2 N to 2 metal atoms", "NtBu": "CC(C)(C)[N-2], bound by 1 N"}, "crystal": "The start is a measured structure (at 173 K, Coles and Hitchcock, 2003, doi:10.1021/om0341092; COD 4062454). As it's used here, it's in Pbca and is made of molecules, with 4 C36H66N14Ti2 in a primitive cell.", "method": "Plane-wave PAW DFT in VASP 6.6.1, at 520 eV, without spin–orbit coupling. rev-vdW-DF2 relaxed the crystal, with its cell and in its starting symmetry unless a mode at Γ proved clearly unstable, and the free molecule. r²SCAN-D4, r²SCAN+rVV10 and, in all but the dearest crystals, PBE0-D4 are single points on those structures. The compound is taken to stay this crystal and to evaporate whole: melting, other crystal forms, the loss of a ligand and decomposition weren't calculated, so a value doesn't show that it can be sublimed. Each molecule is in a cube that keeps it over 9 Å from its images, with a dipole correction. The crystal's k-mesh is 2×1×1 for its energies, in a primitive cell of 10.6×15.1×24.9 Å, and repeats over at least 10.5 Å for its relaxation. PBE0's exact exchange is cut off at 7 Å in both phases. No other size of molecule was tried in the vapour. Its vibrations weren't calculated, so it has no vapour pressure, and the crystal's stability is untested.", "known_errors": ["In a check against measurements, rev-vdW-DF2 met our marks for enthalpies and temperatures, but missed our mark for changes between like compounds. They're mostly halides, carbonyls, cyclopentadienyls and β-diketonates, with no amide or alkoxide. Some vibrations, single points and gases' shapes were redone after its first scores.", "On 69 measured crystals the enthalpy's mean error was 13% in rev-vdW-DF2, 13% in r²SCAN-D4, 19% in r²SCAN+rVV10 and 11% in PBE0-D4, with biases of +8%, +3%, +17% and +3%. Part of that is the measurements', as two of one compound differ by 13% on average, in the 39 that have several. In rev-vdW-DF2 the change between 92 like pairs was off by 14 kJ/mol (81% of its mean size), with the right sign in 40 of the 53 changes of 10 kJ/mol or more.", "On 29, the kelvins at which a measured pressure is reached were off by 8%, 12%, 8% and 12%, in that order of methods, and the pressures by a mean 1.0, 1.6, 1.0 and 1.7 powers of ten. For the 16 metal-organics, hypothetical packings included, log10 of the calculated pressure over the measured one averaged +1.2, +1.9, +0.1 and +2.4, and 9 M(acac)3's entropies of sublimation were 12 to 20% too high, which r²SCAN+rVV10's high enthalpies offset.", "Hypothetical packings were off by 24% in 25 enthalpies and 15% in 6 temperatures, in rev-vdW-DF2. The worst temperature, ZrBr4's, was off by -44%.", "A second DFT program, our DFT code, repeated 44 early crystals' static energies on the same structures. It differed by a mean 1.5% in r²SCAN+rVV10, but was always lower in rev-vdW-DF2: by 4 to 7% for compounds with carbon, and by up to 18% for halides.", "In small crystals, 680 eV (six tested) or finer grids (five) moved the static energies by 0.6% at most. Another 3 Å on the least vacuum and the mesh's least repeat (eleven) moved them by up to 0.3%, or 2% in SbI3. A larger cell for the vibrations moved six crystals' entropies by up to 1.6%, and their lowest optical modes by up to 7%, but in 39 whose first cell had forces of over 0.04 eV/Å it moved the entropy by up to 6%, and in 17 of those a low mode by 10 to 58%. ", "For a random 30 early molecules of over 35 atoms, a longer search of the gas's shapes, from another seed, gained at most 0.6 kJ/mol (0.3% of the static energy). "], "spin": {"net_unpaired_electrons": "0", "about": "No other spin of the crystal's own molecule was calculated. The monomer's spin was chosen separately."}, "sublimation": [{"change": "Ti2(C7H12N3)4(NtBu)2, crystal → Ti2(C7H12N3)4(NtBu)2, gas", "static_energy_kJ_per_mol": {"rev-vdW-DF2": 224.4, "r²SCAN-D4": 198.5, "r²SCAN+rVV10": 236.4, "PBE0-D4": 184.6, "range": "51.8 kJ/mol, 25% of their mean size"}, "enthalpy_at_298_K_kJ_per_mol_guessed_as_2RT_less": {"rev-vdW-DF2": 219.5, "r²SCAN-D4": 193.5, "r²SCAN+rVV10": 231.4, "PBE0-D4": 179.6, "range": "51.8 kJ/mol, 25% of their mean size"}}, {"change": "1/2 Ti2(C7H12N3)4(NtBu)2, crystal → TiC18H33N7 (the monomer), gas", "static_energy_kJ_per_mol": {"rev-vdW-DF2": 203.4, "r²SCAN-D4": 189.2, "r²SCAN+rVV10": 213.4, "PBE0-D4": 177.7, "range": "35.7 kJ/mol, 18% of their mean size"}, "enthalpy_at_298_K_kJ_per_mol_guessed_as_2RT_less": {"rev-vdW-DF2": 198.4, "r²SCAN-D4": 184.2, "r²SCAN+rVV10": 208.4, "PBE0-D4": 172.7, "range": "35.7 kJ/mol, 19% of their mean size"}}], "parts_of_the_first_static_energy_kJ_per_mol": {"parting_the_rigid_molecules_in_rev-vdW-DF2": 232.3, "their_relaxing_in_the_gas_in_rev-vdW-DF2": -7.8, "the_D4_term_of_r²SCAN-D4": 138.8, "the_D4_term_of_PBE0-D4": 213.6}, "in_rev-vdW-DF2": {"mean_bonds_Å": {"measured": {"Ti–N": 2.133, "Ti–C": 2.628, "Ti to Ti (bridged, and perhaps no bond)": 3.469}, "relaxed_crystal": {"Ti–N": 2.138, "Ti–C": 2.624, "Ti to Ti (bridged, and perhaps no bond)": 3.47}, "gas": {"Ti–N": 2.134, "Ti–C": 2.618, "Ti to Ti (bridged, and perhaps no bond)": 3.457}}, "crystal": {"density_g_per_cm3": 1.313, "short_contacts_between_molecules_Å": {"C···H": 2.61, "N···H": 2.55, "H···H": 2.16}, "space_group": "Pbca", "hall_symbol": "-P 2ac 2ab", "cell_Å_and_degrees": [10.647, 15.055, 24.948, 90.0, 90.0, 90.0], "fractional_sites": "Ti 0.0295 0.0269 0.9335; N 0.9791 0.0909 0.8803; N 0.1644 0.8645 0.8309; N 0.3105 0.0936 0.0208; N 0.0212 0.8930 0.9031; N 0.1997 0.9711 0.9007; N 0.1140 0.1238 0.9799; N 0.1417 0.9905 0.0219; C 0.8738 0.2227 0.8460; C 0.8906 0.0831 0.7904; C 0.0830 0.1740 0.8091; C 0.0732 0.8100 0.8025; C 0.2681 0.8999 0.7992; C 0.3693 0.1743 0.9999; C 0.9240 0.8412 0.8771; C 0.3101 0.0053 0.8737; C 0.1544 0.2146 0.9703; C 0.3878 0.0434 0.0586; C 0.9801 0.7686 0.8416; C 0.3689 0.9360 0.8366; C 0.2930 0.2166 0.9551; C 0.3246 0.9575 0.0769; C 0.9569 0.1417 0.8326; C 0.2392 0.9238 0.0322; C 0.1295 0.9081 0.8772; C 0.1896 0.0714 0.0089; H 0.9227 0.2659 0.8749; H 0.7853 0.2004 0.8645; H 0.8511 0.2625 0.8101; H 0.9471 0.0228 0.7832; H 0.8781 0.1183 0.7519; H 0.7972 0.0622 0.8049; H 0.1402 0.1166 0.7965; H 0.1364 0.2116 0.8394; H 0.0683 0.2169 0.7738; H 0.1254 0.7582 0.7805; H 0.0224 0.8505 0.7720; H 0.2344 0.9529 0.7717; H 0.3050 0.8455 0.7740; H 0.4646 0.1565 0.9858; H 0.3823 0.2222 0.0332; H 0.8619 0.8846 0.8524; H 0.8630 0.8114 0.9081; H 0.3789 0.0272 0.9042; H 0.2865 0.0654 0.8499; H 0.0957 0.2426 0.9381; H 0.1388 0.2554 0.0067; H 0.4100 0.0866 0.0933; H 0.4783 0.0292 0.0385; H 0.9060 0.7335 0.8192; H 0.0292 0.7192 0.8667; H 0.4467 0.9653 0.8133; H 0.4072 0.8805 0.8605; H 0.3047 0.1790 0.9175; H 0.3277 0.2846 0.9482; H 0.3971 0.9083 0.0881; H 0.2650 0.9692 0.1124; H 0.1932 0.8614 0.0436; H 0.2934 0.9121 0.9948"}, "gas": {"Ti2(C7H12N3)4(NtBu)2": {"search": "The learned potential OrbMol-v2 relaxed 24 shaken starts, with any groups turned, and no other isomer tried. DFT relaxed the shape that it has in the crystal's start, and the potential's lowest. The first ended lower, by 0.3 kJ/mol.", "ligand_atoms_at_bonding_distance": "Ti has 1 C and 6 N (×2)", "dipole_D": 0.0, "structure_Å": "Ti 1.302 1.093 -0.312; Ti -1.302 -1.093 0.312; N 2.384 2.230 0.406; N -2.384 -2.230 -0.406; N 1.531 2.832 -3.772; N -1.531 -2.832 3.772; N 2.368 -2.476 -1.202; N -2.368 2.476 1.202; N 0.276 2.228 -1.819; N 2.061 0.990 -2.330; N -0.276 -2.228 1.819; N -2.061 -0.990 2.330; N 2.131 -0.689 0.341; N -2.131 0.689 -0.341; N 0.380 -1.174 -1.030; N -0.380 1.174 1.030; C 3.521 3.234 2.323; C 3.025 4.569 0.245; C 4.756 2.754 0.188; C -3.521 -3.234 -2.323; C -3.025 -4.569 -0.245; C -4.756 -2.754 -0.188; C 0.829 4.101 -3.900; C 2.799 2.697 -4.475; C -0.829 -4.101 3.900; C -2.799 -2.697 4.475; C 3.763 -2.719 -0.838; C -3.763 2.719 0.838; C -0.457 3.475 -1.864; C 3.297 0.730 -3.033; C 0.457 -3.475 1.864; C -3.297 -0.730 3.033; C 3.390 -1.046 0.965; C -3.390 1.046 -0.965; C 1.819 -3.386 -2.208; C -1.819 3.386 2.208; C -0.566 3.997 -3.296; C 3.239 1.238 -4.473; C 0.566 -3.997 3.296; C -3.239 -1.238 4.473; C 4.376 -1.539 -0.092; C -4.376 1.539 0.092; C 0.335 -3.141 -2.456; C -0.335 3.141 2.456; C 3.396 3.172 0.787; C -3.396 -3.172 -0.787; C 0.064 -1.642 -2.383; C -0.064 1.642 2.383; C 1.291 2.033 -2.670; C -1.291 -2.033 2.670; C 1.633 -1.486 -0.613; C -1.633 1.486 0.613; H 3.774 2.239 2.723; H 2.569 3.552 2.774; H 4.306 3.945 2.633; H 2.924 4.528 -0.852; H 3.791 5.321 0.501; H 2.060 4.897 0.664; H 4.690 2.728 -0.911; H 5.033 1.747 0.539; H 5.557 3.457 0.475; H -3.774 -2.239 -2.723; H -2.569 -3.552 -2.774; H -4.306 -3.945 -2.633; H -2.924 -4.528 0.852; H -3.791 -5.321 -0.501; H -2.060 -4.897 -0.664; H -4.690 -2.728 0.911; H -5.033 -1.747 -0.539; H -5.557 -3.457 -0.475; H 0.779 4.357 -4.973; H 1.399 4.914 -3.398; H 3.581 3.333 -4.004; H 2.658 3.067 -5.505; H -0.779 -4.357 4.973; H -1.399 -4.914 3.398; H -3.581 -3.333 4.004; H -2.658 -3.067 5.505; H 4.324 -2.928 -1.768; H 3.820 -3.637 -0.219; H -4.324 2.928 1.768; H -3.820 3.637 0.219; H 0.033 4.245 -1.226; H -1.463 3.317 -1.437; H 3.496 -0.358 -3.025; H 4.157 1.205 -2.512; H -0.033 -4.245 1.226; H 1.463 -3.317 1.437; H -3.496 0.358 3.025; H -4.157 -1.205 2.512; H 3.774 -0.157 1.486; H 3.231 -1.835 1.730; H -3.774 0.157 -1.486; H -3.231 1.835 -1.730; H 2.002 -4.427 -1.880; H 2.395 -3.240 -3.144; H -2.002 4.427 1.880; H -2.395 3.240 3.144; H -1.057 4.983 -3.320; H -1.173 3.297 -3.896; H 4.222 1.140 -4.961; H 2.511 0.641 -5.049; H 1.057 -4.983 3.320; H 1.173 -3.297 3.896; H -4.222 -1.140 4.961; H -2.511 -0.641 5.049; H 4.583 -0.713 -0.792; H 5.333 -1.851 0.358; H -4.583 0.713 0.792; H -5.333 1.851 -0.358; H 0.055 -3.568 -3.432; H -0.278 -3.628 -1.680; H -0.055 3.568 3.432; H 0.278 3.628 1.680; H -0.991 -1.417 -2.589; H 0.685 -1.089 -3.118; H 0.991 1.417 2.589; H -0.685 1.089 3.118"}, "TiC18H33N7 (the monomer)": {"search": "The learned potential OrbMol-v2 relaxed 32 shaken starts, with its groups turned and its ligands swung about the metal. DFT relaxed the shape that it has in the crystal's start, and the potential's lowest. They ended within 0.3 kJ/mol. A longer search with the potential, from another seed, then proposed a form. DFT relaxed that, which gained under 0.3 kJ/mol, if anything.", "net_unpaired_electrons": 0, "ligand_atoms_at_bonding_distance": "Ti has 5 N", "dipole_D": 1.02, "structure_Å": "Ti -0.223 0.203 -0.158; N -0.421 -0.919 1.122; N -0.463 -2.203 -3.116; N 0.916 3.102 1.983; N 0.818 -0.690 -1.776; N -1.417 -0.486 -1.740; N -0.760 2.080 0.616; N 1.388 1.517 0.261; C 0.949 -2.557 2.281; C -1.515 -2.934 1.929; C -0.729 -1.149 3.523; C 0.723 -2.985 -3.442; C -1.761 -2.816 -3.367; C -0.041 3.927 2.712; C 2.296 3.105 2.460; C 2.053 -1.376 -2.086; C -2.733 -1.086 -1.867; C -1.769 2.583 1.529; C 2.796 1.534 0.597; C 1.960 -2.095 -3.430; C -2.877 -1.790 -3.213; C -1.384 3.987 1.993; C 3.000 1.805 2.088; C -0.430 -1.871 2.193; C -0.352 -1.149 -2.241; C 0.534 2.276 0.962; H 1.732 -1.804 2.460; H 1.174 -3.068 1.332; H 0.979 -3.298 3.098; H -2.503 -2.454 1.856; H -1.548 -3.687 2.736; H -1.311 -3.449 0.977; H -1.711 -0.653 3.469; H 0.036 -0.379 3.711; H -0.736 -1.854 4.372; H 0.568 -3.433 -4.438; H 0.846 -3.824 -2.723; H -1.926 -3.665 -2.670; H -1.747 -3.236 -4.389; H 0.386 4.941 2.828; H -0.173 3.513 3.732; H 2.272 3.233 3.557; H 2.843 3.975 2.044; H 2.301 -2.112 -1.290; H 2.878 -0.642 -2.100; H -3.493 -0.295 -1.764; H -2.916 -1.811 -1.044; H -2.740 2.597 1.011; H -1.883 1.915 2.412; H 3.238 0.565 0.314; H 3.329 2.309 0.006; H 2.860 -2.703 -3.613; H 1.880 -1.353 -4.242; H -3.854 -2.292 -3.293; H -2.808 -1.047 -4.025; H -1.310 4.644 1.110; H -2.141 4.411 2.670; H 4.070 1.876 2.340; H 2.565 0.972 2.667"}}}, "run_times": ["r²SCAN single point on a molecule, to choose its spin, in VASP (118 atoms): 166 s on 32 vCPUs (AMD EPYC).", "rev-vdW-DF2 relaxation of a crystal and its cell in VASP (472 atoms): 7,276 s on 32 vCPUs (AMD EPYC).", "single points on a crystal, up to r²SCAN+rVV10, in VASP (472 atoms): 3,554 s on 32 vCPUs (AMD EPYC).", "single points on a crystal, up to PBE0, in VASP (472 atoms): 14,572 s on 32 vCPUs (AMD EPYC).", "rev-vdW-DF2 single point on a molecule in its crystal's shape, in VASP (118 atoms): 350 s on 32 vCPUs (AMD EPYC).", "a search of a molecule's shapes, with the learned potential OrbMol-v2, 4 runs (59 to 118 atoms): 105 to 451 s each on 8 vCPUs (AMD EPYC, Intel Xeon).", "rev-vdW-DF2 relaxation of a molecule in VASP, 2 runs (118 atoms): 3,957 to 5,239 s each on 32 vCPUs (AMD EPYC).", "single points on a molecule, up to r²SCAN+rVV10, in VASP (118 atoms): 1,039 s on 32 vCPUs (Intel Xeon).", "single points on a molecule, up to PBE0, in VASP (118 atoms): 4,068 s on 32 vCPUs (Intel Xeon).", "r²SCAN single point on a molecule, to choose its spin, in VASP (59 atoms): 90 s on 16 vCPUs (AMD EPYC).", "rev-vdW-DF2 relaxation of a molecule in VASP, 3 runs (59 atoms): 1,778 to 4,903 s each on 16 vCPUs (AMD EPYC, Intel Xeon).", "single points on a molecule, up to r²SCAN+rVV10, in VASP (59 atoms): 821 s on 16 vCPUs (AMD EPYC).", "single points on a molecule, up to PBE0, in VASP (59 atoms): 1,069 s on 16 vCPUs (AMD EPYC)."]}